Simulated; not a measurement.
{"formula": "Ni6Pt5Ge", "space_group": "Immm", "property": "magnetic ground state among collinear orders", "method": {"name": "r²SCAN", "program": "dft", "known_error": "On metals of V to Ni other than oxides and halides in our tests, it told rightly whether a magnet has a net moment or is an antiferromagnet in 82 of 96, made strong magnets' net moments 14% too large on average, and gave moments to 13 of 22 that have no magnetic order. Its competing phases and elements may have used any of our builds. Put on one zero, their energies agreed within 0.13 meV per atom in nine of ten, but about one magnetic run in fifty ended in another state."}, "notes": ["The moments are spins alone, and a site's is that within a sphere whose radius is about 0.4 of its atom's shortest bond.", "A label such as Ni1 counts that element's sites, in the structure's order.", "The values with spin–orbit coupling rest on a further run, with no atom moved and the spins started along c. All the others leave it out.", "Moments that are too large can reverse the polarisation's sign, as they do in iron.", "In our tests r²SCAN made most magnetic metals' net moments too large, a few by over half. A weak moment can be several times too large, and even a large one may not be real."], "caution": "Some of these results are doubtful; see the notes after them.", "values": {"magnetic_order": "ferromagnetic", "kind_of_order_is_decided_in_this_method": true, "net_moment_μB_per_formula_unit": 5.86, "magnetisation_T": 0.44, "site_moments_μB": {"Ni1": 0.83, "Ni2": 0.81, "Pt1": 0.38, "Pt2": 0.32, "Pt3": 0.19}, "spin_polarisation_at_fermi_level_percent": -68, "with_spin_orbit": {"sizes_of_spin_moments_μB": {"Ni": 0.79, "Pt": {"from": 0.19, "to": 0.38}}, "net_spin_moment_μB_per_formula_unit": 5.75}, "without_it_on_the_same_k_points": {"sizes_of_spin_moments_μB": {"Ni": 0.82, "Pt": {"from": 0.2, "to": 0.39}}, "net_spin_moment_μB_per_formula_unit": 5.96}, "list_of_orders": [{"order": "parallel spins", "energy_meV_per_magnetic_atom": 0}, {"order": "spins opposed in none of the Ni1–Pt1 pairs at 2.60 Å, none of the Ni1–Ni2 pairs at 2.66 Å, all of the Ni2–Ni2 pairs at 2.66 Å and none of the Ni1–Ni1 pairs at 3.57 Å (0.6 μB on Ni and 0.2 μB on only 1/3 of the Pt)", "energy_meV_per_magnetic_atom": 39}, {"order": "spins opposed in none of the Ni1–Ni2 pairs at 2.66 Å, none of the Ni2–Ni2 pairs at 2.66 Å and all of the Ni1–Ni1 pairs at 3.57 Å (no moment on Pt)", "energy_meV_per_magnetic_atom": 41}, {"order": "spins opposed in all of the Ni1–Pt1 pairs at 2.60 Å, all of the Ni1–Ni2 pairs at 2.66 Å, none of the Ni2–Ni2 pairs at 2.66 Å and none of the Ni1–Ni1 pairs at 3.57 Å (0.6 μB on Ni and 0.2 μB on only 1/3 of the Pt)", "energy_meV_per_magnetic_atom": 47}]}, "structure": {"cell": {"a": 3.772, "b": 7.339, "c": 11.24}, "sites": [["Ni", "4g", 0, 0.243, 0], ["Ni", "8l", 0, 0.2509, 0.3336], ["Pt", "2b", 0, 0.5, 0.5], ["Pt", "4i", 0, 0, 0.1696], ["Pt", "4j", 0.5, 0, 0.3433], ["Ge", "2c", 0.5, 0.5, 0]], "relaxed_in": "r²SCAN", "starting_structure": "a calculated one from the Alexandria database"}, "ground_state": {"method": "r²SCAN", "program": "dft", "energy_above_hull_meV_per_atom": 37}, "notes_on_the_results": {"notes": ["By their coarse meshes of k-points, the list's energies can be several meV off.", "The polarisation is averaged over about 0.1 eV, and is negative since it favours the minority spin.", "This is the lowest state found from 18 collinear starts. The list's distances and energies, per Ni, are from rougher runs with fewer k-points, on the structure relaxed from parallel spins. With the two compared states relaxed and with the full k-points, the best other state lies 37 meV per Ni higher. The list leaves out further states, from +46 up."]}}